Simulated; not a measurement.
{"formula": "BaSnF6", "space_group": "R-3", "property": "point defect", "of": {"defect": "O on F's site"}, "method": {"name": "HSE06 supercell at one k-point, with the atoms held where r²SCAN left them after a search in PBEsol, and corrected for its size", "program": "VASP 6.6.1, with our DFT code for the band gap and the permittivities, and pydefect 0.10.1 for the correction", "known_error": "Only two deep acceptors' levels were checked, which were 0.06 and 0.13 eV deeper than measured."}, "notes": ["Charges from +3 to −1 were calculated, in a supercell of 64 atoms whose images lie 9.9 Å apart. There, at one mean-value k-point, away from Γ, VASP relaxed 15 defect structures with PBEsol, and then, with r²SCAN, the best at each charge that the defect held. A relaxation stops, often at its first step in the second functional, once it is predicted to gain under 4 meV more in the first or 8 meV in the second, and that gain is counted. One that runs out of steps may have up to 50 meV left. The size correction (after Kumagai and Oba) uses a static permittivity of 8.5 to 8.6 by axis.", "VASP then ran HSE06 on four of the defect's structures and on the perfect cell, with the atoms held. Those are the states that were stable in r²SCAN or might become so, and the hybrid hasn't tested any other charge. The valence-band top is the perfect cell's highest level, moved by r²SCAN's step from its k-point to the true top, and the gap of 7.8 eV is HSE06's by our DFT code. These values leave out spin–orbit coupling, which hardly changes the ground state's gap.", "Only the nearest neighbours are listed, so longer bonds may be left out.", "The remaining notes are on the crystal's structure and ground state.", "The gap of a halide in r²SCAN is typically 25 to 35% too narrow, by our tests."], "caution": "Some of these results are doubtful; see the notes after them.", "structure": {"cell": {"a": 7.407, "c": 7.383}, "sites": [["Ba", "3a", 0, 0, 0], ["Sn", "3b", 0, 0, 0.5], ["F", "18f", 0.0669, 0.2346, 0.6657]], "relaxed_in": "r²SCAN", "starting_structure": "a calculated one from the Materials Project"}, "values": {"host_band_gap_eV": 7.85, "stable_charges": [2, 1, 0, -1], "transition_levels": [{"charges": "+2/+1", "above_valence_band_eV": 1.15, "below_conduction_band_eV": 6.7}, {"charges": "+1/0", "above_valence_band_eV": 1.99, "below_conduction_band_eV": 5.85}, {"charges": "0/-1", "above_valence_band_eV": 4.59, "below_conduction_band_eV": 3.26}]}, "ground_state": {"method": "r²SCAN", "program": "our DFT code", "energy_above_hull_meV_per_atom": 0, "magnetic_order": "none"}, "notes_on_the_results": {"notes": ["As the Fermi level rises through the gap, the defect's charge goes from +2 to +1, then 0, then −1. (+2/+1) lies 1.15 eV above the valence-band top and 6.70 eV below the conduction-band bottom. (+1/0) lies 1.99 eV above the valence-band top and 5.85 eV below the conduction-band bottom. (0/−1) lies 4.59 eV above the valence-band top and 3.26 eV below the conduction-band bottom.", "Counting from the valence-band top, the study from r²SCAN's energies, in the same gap, has (+2/+1) at 1.21 eV; (+1/0) at 1.86 eV; (0/−1) at 4.56 eV.", "At a charge of −1, it has 1 Sn at 1.92 Å and 2 Ba at 2.61 to 2.69 Å, where F had 1 Sn at 1.97 Å and 1 Ba at 2.80 Å. At a charge of 0, with one unpaired electron and 92% of the atoms' spin on one O, it has 1 Sn at 2.02 Å and 2 Ba at 2.78 to 2.91 Å, where F had 1 Sn at 1.97 Å and 2 Ba at 2.80 to 2.92 Å. At a charge of +1, it has 1 F at 1.50 Å, 1 Sn at 2.14 Å and 1 Ba at 2.82 Å, where F had 1 Sn at 1.97 Å and 1 Ba at 2.80 Å, and lies 0.6 Å off the site. At a charge of +2, with one unpaired electron and 79% of the atoms' spin on one O, it has 1 F at 1.39 Å and 1 Ba at 2.87 Å, where F had 1 Sn at 1.97 Å and 1 Ba at 2.80 Å (of which 1 Sn is now 2.40 Å away), and lies 0.6 Å off the site, and one F atom has moved 1.1 Å towards the defect's site.", "At a charge of +2, HSE06 leaves a force of 1.6 eV/Å, net of any in the perfect cell, on an atom, so that state might gain up to some tenths of an eV by relaxing.", "In the study in r²SCAN, the last hole at a charge of +2 is bound hardly more deeply, if at all, than one that traps itself in the perfect crystal, which gains 1.67 eV with its self-interaction avoided. So it may belong or pass to the host, and that charge may not be stable. HSE06 often makes so wide a gap too narrow, by a few tenths of an eV or, in the widest, by over 2 eV, so levels may lie further from one edge or both than is given, and one just inside the true gap may be missed."]}, "run_times": {"this_property": ["Our DFT code, r²SCAN single point (8 atoms, 81 k-points): 6 s on 4 vCPUs (AMD EPYC).", "Our DFT code, HSE06 single point (8 atoms, 54 k-points): 15 s on 16 vCPUs (AMD EPYC).", "Our DFT code, r²SCAN single point with band energies (8 atoms, 160 k-points, bands at 4 k-points): 7 s on 4 vCPUs (AMD EPYC).", "Our DFT code, r²SCAN DFPT Γ-point phonons, permittivity and Born charges with their ground state (8 atoms, 81 k-points, further k-points of its own for the field's response): 13 s on 16 vCPUs (AMD EPYC).", "pydefect, finite-size charge corrections, 19 runs: 2 to 5 s each on 4 vCPUs, summing to 50 s.", "Its runs, timed or not, include those on the perfect crystal, and the semilocal search for the defect's structures."]}}